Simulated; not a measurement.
{"formula": "Y6Au2Al", "space_group": "Immm", "property": "relaxed structure and formation energy", "method": {"name": "r²SCAN", "program": "our DFT code", "known_error": "On alloys and other crystals with few anions or none in our tests, it missed measured formation enthalpies by 0.05 eV per atom and volumes by 1.5% on average. Its competing phases and elements may have used any of our builds. Put on one zero, their energies agreed within 0.13 meV per atom in nine of ten, but about one magnetic run in fifty ended in another state."}, "notes": ["A learned potential took the relaxation's first steps, and DFT finished it. No distortion of lower symmetry was looked for, except any that an order of spins or orbitals brings, so the crystal may be unstable against one.", "The values with spin–orbit coupling rest on a further run, with no atom moved. All the others leave it out. In our tests on six compounds, our DFT code and VASP differed by 0.01 eV per atom on average in the coupling's effect on the formation energy.", "The hull is built from a list of measured and predicted phases of these elements, in the same method. Most of those were relaxed by a learned potential and then loosely by DFT, which in a few left the potential's cell as it was.", "In our tests the cohesive energies of 22 transition metals missed by 0.4 eV per atom on average, and a compound carries its elements' errors in proportion.", "The states at the Fermi level are averaged over about 0.1 eV.", "A label such as Y1 counts that element's sites, in the structure's order.", "The formation energy is relative to hcp Y (ferromagnetic in r²SCAN, unlike the real metal; the moments lower that metal by about 40 meV per Y atom), fcc Au and fcc Al.", "Our list of phases has no other structure of this formula, so none was compared."], "structure": {"cell": {"a": 9.602, "b": 9.743, "c": 10.536}, "sites": [["Y", "8l", 0, 0.3053, 0.2371], ["Y", "8m", 0.2042, 0, 0.1709], ["Y", "8n", 0.2846, 0.3188, 0], ["Au", "4g", 0, 0.1596, 0], ["Au", "4i", 0, 0, 0.3658], ["Al", "2b", 0, 0.5, 0.5], ["Al", "2d", 0.5, 0, 0.5]], "relaxed_in": "r²SCAN", "before_relaxation": {"source": "a guess, made by putting other elements into a known structure and scaling its cell", "space_group": "Immm", "cell": {"a": 9.523, "b": 9.979, "c": 10.365}, "sites": [["Y", "8l", 0, 0.3012, 0.2373], ["Y", "8m", 0.1939, 0, 0.1774], ["Y", "8n", 0.2843, 0.3153, 0], ["Au", "4g", 0, 0.1505, 0], ["Au", "4i", 0, 0, 0.3813], ["Al", "2b", 0, 0.5, 0.5], ["Al", "2d", 0.5, 0, 0.5]]}}, "values": {"formation_energy_eV_per_atom": -0.523, "energy_above_hull_meV_per_atom": 61, "cohesive_energy_eV_per_atom": 4.43, "band_gap_eV": 0.0, "states_at_fermi_level_per_eV_per_atom": 0.95, "unenhanced_sommerfeld_coefficient_mJ_per_K2_per_mol_of_atoms": 2.24, "density_g_per_cm3": 6.43, "volume_Å3_per_atom": 27.38, "magnetic_order": "none", "formation_energy_with_spin_orbit_eV_per_atom": -0.551, "band_gap_with_spin_orbit_eV": 0.0, "states_at_fermi_level_with_spin_orbit_per_eV_per_atom": 0.92, "dimensions_of_bonding": 3, "is_polar": false, "nearest_neighbours_Å": {"Au–Au": 2.83, "Y–Au": 2.84, "Y–Al": 3.14}, "neighbours": {"Y1": "2 Au at 2.87 and 3.27 Å, 2 Al at 3.14 and 3.36 Å and 9 Y at 3.55 to 3.79 Å", "Y2": "3 Au (1 at 2.84 and 2 at 3.08 Å), 1 Al at 3.36 Å and 10 Y at 3.55 to 3.92 Å", "Y3": "3 Au (2 at 3.07 and 1 at 3.14 Å), 2 Al at 3.25 and 3.73 Å and 9 Y at 3.53 to 3.89 Å", "Au1": "8 Y (2 at 2.87, 4 at 3.08 and 2 at 3.14 Å), 1 Au at 3.11 Å and 1 Al at 3.32 Å", "Au2": "1 Au at 2.83 Å and 8 Y (2 at 2.84, 4 at 3.07 and 2 at 3.27 Å)", "Al1": "12 Y (8 at 3.36 and 4 at 3.73 Å) [icosahedron]", "Al2": "8 Y (4 at 3.14 and 4 at 3.25 Å) and 2 Au at 3.32 Å"}, "lowest_mixture_of_other_formulas": [{"formula": "Y2Au", "space_group": "Pnma", "share_of_atoms": 0.667, "formation_energy_eV_per_atom": -0.709, "structure_is_from": "the Materials Project"}, {"formula": "Y2Al", "space_group": "Pnma", "share_of_atoms": 0.333, "formation_energy_eV_per_atom": -0.336, "structure_is_from": "the Materials Project"}], "energy_above_that_mixture_meV_per_atom": 61}, "notes_on_the_results": {"notes": ["No lower state came from starting with parallel or opposed spins."]}, "run_times": {"relaxation_and_ground_state": ["The learned potential PET-MAD, first guess at the structure, which DFT may not use (18 atoms): 14 s on 4 vCPUs (AMD EPYC).", "Our DFT code, r²SCAN single point, 2 runs (18 atoms): 29 s (4×4×4 k-mesh, light settings) and 70 s (3×3×3 k-mesh, spin-polarised) on 4 vCPUs (Intel Xeon).", "Our DFT code, r²SCAN single point, 14 runs (18 atoms): from 14 s to 71 s (both of those: 4×4×4 k-mesh, spin-polarised, light settings) on 16 vCPUs, summing to 6.4 min.", "Our DFT code, r²SCAN relaxation (18 atoms, 96 k-points, 5 steps): 23 s on 16 vCPUs (Intel Xeon).", "Our DFT code, r²SCAN single point with band energies (18 atoms, 96 k-points, bands at 107 k-points): 33 s on 16 vCPUs (Intel Xeon).", "Our DFT code, r²SCAN single point with density of states (18 atoms, 45 k-points, 360-point k-mesh for the density of states): 23 s on 16 vCPUs (Intel Xeon).", "Our DFT code, r²SCAN+SOC single point with density of states (18 atoms, 45 k-points, 360-point k-mesh for the density of states): 99 s on 16 vCPUs (Intel Xeon).", "Together these used 2.6 vCPU-hours."]}}